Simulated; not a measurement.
{"material": "amorphous SiO₂/largely crystalline HfO₂ with an oxide layer of 75% Sn and 25% Ga", "family": "dipole layers between amorphous silica and largely crystalline hafnia", "design": {"dopant": "Sn", "codopant": "Ga", "share": 25}, "added_cations_1e14_per_cm2": {"Ga": 1.81, "Sn": 5.44}, "method": "Learned potentials made this structure. NEP89 quenched the two films, and PET-MAD relaxed them, and then, with every mass set to 25 u, melted the middle of the stack at 5000 K, held it at 3200 K for 4.5 ps, cooled it to 1400 K in 9 ps and then to 100 K, and relaxed it. r²SCAN at 500 eV (PAW, Γ point, dipole correction) then relaxed it for up to 12 steps, towards 0.12 eV/Å. Atoms tagged 0 stayed where the potentials put them, and those tagged 2 moved as one body. The undoped stacks' and crystalline oxides' values were calculated beforehand in the DFT code, with the same PAW files. A threshold shift is the vacuum step of a blank, which is the same stack with a layer of HfO₂, less this stack's.", "check_against_measurements": "This method missed its check: for six elements, differences between mean shifts were 0.32 V off, where 0.25 was allowed and predicting no change gives 0.44. That supports a large change's direction, and not its size. The other quantities are unchecked. No measured shift was compared for Ga. No measured shift was compared for Sn.", "limits": "There is no silicon channel, gate metal or fixed charge, and the layer was put at the interface by hand. The potentials have no explicit long-range electrostatics. PET-MAD's energies favour large dipoles more than r²SCAN's do, so it probably exaggerates differences between layers. The slab's free faces can set its gap. The melt's height is fixed by an assumed volume for each oxide, which the added thickness mostly repeats.", "note": "This is one small glass. Its step scatters from glass to glass by 0.6 to 1.2 V, depending on the layer, so only the mean of many is a prediction. A state's shares are as the DFT code divides it among the atoms, and another division would give other shares.", "zero_of_the_shifts": "The blank only adds HfO₂ to HfO₂, which should shift nothing, yet its vacuum step lies 0.26 ± 0.05 V from that of the stack with no layer, for an unknown cause. So the zero of these shifts is unsure by about that much, and those from the blank were mostly more negative than the measured ones.", "threshold_shift_of_all_cells_V": {"mean": 0.114, "standard_error": 0.069, "cells": 120, "mean_from_the_stack_with_no_layer": 0.375}, "r2SCAN": {"vacuum_step_hafnia_less_silica_eV": -0.527, "slab_gap_eV": 3.304, "highest_filled_state_shares": {"O": 0.96, "Si": 0.0, "Hf": 0.04, "Sn": 0.0, "Ga": 0.0}, "lowest_empty_state_shares": {"O": 0.61, "Si": 0.04, "Hf": 0.05, "Sn": 0.26, "Ga": 0.03}, "threshold_shift_V": -1.081, "largest_force_left_eV_per_angstrom": 0.081, "dopants": {"Ga": {"effective_coordination_number": 4.65, "oxygen_bond_angstrom": 1.912, "share_of_its_oxygens_on_Si": 0.0, "share_of_its_oxygens_on_Hf": 1.0}, "Sn": {"effective_coordination_number": 4.97, "oxygen_bond_angstrom": 2.011, "share_of_its_oxygens_on_Si": 0.31, "share_of_its_oxygens_on_Hf": 0.69}}, "Si_O_Si_bridges": 43, "oxygens_on_one_Si": 10, "O_O_bonds": 0}, "structure_from_the_learned_potentials": {"cell_angstrom": [10.5, 10.5, 29.0], "elements": "O O O Si O Si O Si O O O Si Si O Si O Si O O Si O O O Si Si O O O Si Si O Si O Si O Si O Si O Si O O Si O Si O O O O Si O O O O O O O O O O Si O Si O Si O O O O O Si O Hf Hf O Hf O O O O O O Hf O Hf Hf O Hf O Hf O O O O O Hf Hf Hf O O Hf O Hf O O O O Hf Hf O O O Hf O O O Hf O O Hf O O O Hf O O O O O O Hf O Hf O O O Hf O O Hf O O Hf O Sn Ga O O O O Sn O Sn O Sn Sn Sn O O O O O Ga O O O O", "tags": "11101001101000111110100100000011100101010110010010110101001111001000111022211212212212111122111211121212112121212212112221222121211121221212122111111111111111111111111", "positions_angstrom": [[1.042, 7.451, 12.116], [2.324, 4.178, 16.38], [2.443, 0.465, 9.587], [3.048, 6.274, 8.466], [5.667, 5.345, 9.588], [3.704, 4.766, 6.0], [3.866, 1.414, 7.511], [3.464, 0.101, 10.769], [1.706, 6.602, 14.586], [5.513, 8.206, 5.386], [5.83, 8.247, 15.674], [8.765, 9.824, 6.318], [5.03, 0.634, 8.328], [2.208, 0.648, 5.562], [1.157, 9.01, 11.723], [3.699, 1.174, 11.947], [5.6, 6.914, 9.033], [7.969, 7.494, 12.198], [8.205, 1.68, 9.92], [8.962, 6.721, 6.51], [2.626, 5.65, 9.904], [8.94, 5.704, 7.789], [10.147, 10.12, 5.474], [1.225, 6.165, 13.12], [7.987, 1.631, 8.305], [7.657, 6.452, 5.539], [0.04, 3.918, 8.947], [5.44, 9.821, 7.436], [5.764, 9.775, 5.829], [8.961, 4.293, 8.586], [2.766, 9.324, 11.53], [6.41, 7.265, 11.896], [0.208, 1.368, 9.287], [3.611, 1.467, 5.91], [2.461, 5.691, 5.398], [5.371, 8.926, 14.297], [8.666, 0.412, 7.508], [8.202, 3.01, 10.835], [1.766, 6.825, 7.644], [1.001, 10.448, 9.11], [6.324, 6.992, 7.583], [8.158, 4.408, 9.959], [2.698, 4.467, 11.017], [6.371, 1.542, 8.378], [6.106, 6.777, 5.978], [5.418, 3.947, 16.482], [8.414, 3.063, 7.656], [5.112, 5.533, 5.574], [4.809, 0.073, 9.846], [1.471, 6.856, 6.035], [6.146, 7.703, 10.347], [0.505, 9.364, 10.242], [4.819, 0.511, 5.234], [10.214, 5.543, 13.237], [8.879, 8.308, 6.915], [4.228, 3.961, 11.213], [3.632, 4.993, 7.621], [3.628, 3.132, 5.588], [2.181, 5.07, 12.418], [9.763, 2.939, 11.34], [10.17, 9.832, 14.422], [6.103, 5.64, 12.165], [1.202, 9.896, 5.98], [1.726, 8.403, 5.501], [5.717, 4.522, 11.013], [1.096, 9.805, 7.585], [4.09, 7.516, 8.664], [7.354, 10.024, 5.502], [6.719, 3.268, 11.504], [1.83, 3.149, 10.641], [0.364, 2.792, 10.086], [10.402, 6.494, 5.768], [4.097, 9.436, 23.332], [9.354, 9.431, 23.344], [5.243, 0.683, 23.766], [3.049, 9.534, 19.642], [1.743, 4.247, 20.003], [0.317, 2.431, 21.948], [1.629, 6.094, 18.04], [5.569, 5.935, 21.947], [5.24, 4.186, 23.761], [6.96, 0.639, 20.063], [4.093, 5.932, 23.331], [8.099, 2.431, 21.761], [0.138, 0.624, 18.488], [1.434, 0.683, 22.23], [3.917, 2.017, 17.882], [0.296, 7.774, 18.57], [1.596, 9.527, 18.091], [8.246, 5.954, 19.661], [0.32, 9.433, 21.949], [8.095, 5.935, 21.76], [1.651, 0.681, 20.073], [9.463, 4.088, 19.331], [7.02, 4.29, 20.179], [1.429, 7.682, 22.226], [6.027, 4.44, 14.609], [8.185, 2.455, 19.63], [7.008, 7.564, 20.103], [2.803, 0.688, 23.705], [2.68, 9.751, 16.148], [10.496, 7.677, 23.759], [3.114, 5.964, 19.525], [5.239, 7.683, 23.763], [3.791, 9.44, 14.399], [9.002, 1.634, 17.638], [8.057, 0.683, 23.723], [5.154, 7.98, 17.593], [4.094, 2.432, 23.334], [9.457, 0.775, 20.009], [2.842, 5.93, 21.742], [4.672, 2.895, 14.2], [1.431, 4.181, 22.227], [2.848, 9.444, 21.744], [6.165, 0.875, 16.404], [5.574, 9.436, 21.952], [2.886, 2.456, 19.603], [9.791, 4.146, 16.466], [2.8, 4.184, 23.7], [9.351, 2.429, 23.344], [0.314, 5.93, 21.944], [9.512, 7.635, 20.055], [8.054, 7.684, 23.717], [6.685, 4.184, 22.243], [10.496, 4.18, 23.762], [7.658, 5.869, 15.015], [2.847, 2.431, 21.743], [4.372, 6.009, 17.761], [2.8, 7.685, 23.695], [9.543, 9.367, 18.167], [8.094, 9.331, 19.658], [0.831, 9.943, 15.553], [9.349, 5.929, 23.343], [6.573, 9.326, 18.295], [8.053, 4.182, 23.717], [8.103, 9.441, 21.761], [0.51, 4.278, 17.986], [0.001, 0.68, 23.764], [1.697, 7.728, 20.087], [6.689, 0.684, 22.247], [4.162, 7.827, 19.491], [5.574, 2.433, 21.953], [6.684, 7.684, 22.244], [1.248, 2.382, 18.188], [4.403, 0.962, 13.736], [8.448, 5.325, 16.637], [3.242, 7.885, 16.541], [4.134, 9.829, 17.712], [7.517, 3.128, 14.887], [3.106, 1.152, 15.327], [7.956, 1.535, 15.908], [9.11, 0.525, 14.649], [5.61, 0.749, 18.359], [0.388, 9.842, 12.917], [3.773, 2.853, 16.116], [8.875, 6.824, 13.776], [3.041, 6.014, 15.964], [9.504, 6.356, 17.861], [4.215, 4.166, 19.511], [4.513, 5.685, 14.714], [6.568, 2.588, 18.444], [9.46, 8.392, 14.71], [5.72, 4.301, 18.375], [4.219, 0.699, 19.917], [6.048, 10.367, 13.844], [5.484, 7.994, 12.971], [7.086, 5.564, 17.91]]}, "structure_after_r2SCAN": {"cell_angstrom": [10.5, 10.5, 29.0], "elements": "O O O Si O Si O Si O O O Si Si O Si O Si O O Si O O O Si Si O O O Si Si O Si O Si O Si O Si O Si O O Si O Si O O O O Si O O O O O O O O O O Si O Si O Si O O O O O Si O Hf Hf O Hf O O O O O O Hf O Hf Hf O Hf O Hf O O O O O Hf Hf Hf O O Hf O Hf O O O O Hf Hf O O O Hf O O O Hf O O Hf O O O Hf O O O O O O Hf O Hf O O O Hf O O Hf O O Hf O Sn Ga O O O O Sn O Sn O Sn Sn Sn O O O O O Ga O O O O", "tags": "11101001101000111110100100000011100101010110010010110101001111001000111022211212212212111122111211121212112121212212112221222121211121221212122111111111111111111111111", "positions_angstrom": [[1.014, 7.625, 12.144], [2.727, 4.592, 16.132], [2.495, 0.538, 9.589], [3.048, 6.274, 8.466], [5.677, 5.387, 9.568], [3.704, 4.766, 6.0], [3.866, 1.414, 7.511], [3.539, 0.179, 10.766], [2.004, 6.982, 14.512], [5.513, 8.206, 5.386], [6.347, 8.71, 15.444], [8.765, 9.824, 6.318], [5.03, 0.634, 8.328], [2.208, 0.648, 5.562], [1.266, 9.138, 11.636], [3.815, 1.302, 11.874], [5.606, 6.941, 9.011], [8.288, 7.501, 11.831], [8.218, 1.696, 9.916], [8.962, 6.721, 6.51], [2.612, 5.69, 9.904], [8.94, 5.704, 7.789], [10.147, 10.12, 5.474], [1.409, 6.372, 13.166], [7.987, 1.631, 8.305], [7.657, 6.452, 5.539], [0.04, 3.918, 8.947], [5.44, 9.821, 7.436], [5.764, 9.775, 5.829], [8.961, 4.293, 8.586], [2.88, 9.371, 11.488], [6.693, 7.379, 11.722], [0.257, 1.405, 9.321], [3.611, 1.467, 5.91], [2.461, 5.691, 5.398], [5.858, 9.312, 14.051], [8.666, 0.412, 7.508], [8.208, 3.018, 10.841], [1.766, 6.825, 7.644], [1.064, 10.502, 9.088], [6.324, 6.992, 7.583], [8.16, 4.413, 9.957], [2.73, 4.556, 11.054], [6.371, 1.542, 8.378], [6.106, 6.777, 5.978], [5.811, 4.396, 16.198], [8.414, 3.063, 7.656], [5.112, 5.533, 5.574], [4.858, 0.058, 9.831], [1.471, 6.856, 6.035], [6.254, 7.784, 10.222], [0.603, 9.361, 10.154], [4.819, 0.511, 5.234], [10.425, 5.757, 13.417], [8.879, 8.308, 6.915], [4.27, 4.084, 11.236], [3.632, 4.993, 7.621], [3.628, 3.132, 5.588], [2.301, 5.247, 12.44], [9.763, 2.968, 11.352], [10.465, 10.22, 14.216], [6.298, 5.766, 12.064], [1.202, 9.896, 5.98], [1.726, 8.403, 5.501], [5.769, 4.596, 10.999], [1.096, 9.805, 7.585], [4.09, 7.516, 8.664], [7.354, 10.024, 5.502], [6.718, 3.299, 11.488], [1.829, 3.248, 10.714], [0.387, 2.835, 10.12], [10.402, 6.494, 5.768], [4.516, 9.943, 22.975], [9.773, 9.938, 22.987], [5.663, 1.19, 23.409], [3.493, 10.042, 19.309], [2.146, 4.769, 19.635], [0.737, 2.938, 21.591], [2.1, 6.587, 17.656], [5.989, 6.442, 21.59], [5.659, 4.692, 23.404], [7.38, 1.153, 19.718], [4.512, 6.439, 22.975], [8.519, 2.938, 21.404], [0.564, 1.112, 18.186], [1.854, 1.19, 21.873], [4.316, 2.477, 17.557], [0.723, 8.266, 18.208], [2.035, 10.025, 17.754], [8.681, 6.448, 19.311], [0.74, 9.94, 21.592], [8.514, 6.441, 21.404], [2.072, 1.167, 19.727], [9.881, 4.592, 19.014], [7.417, 4.798, 19.812], [1.849, 8.188, 21.869], [6.389, 4.911, 14.331], [8.609, 2.952, 19.287], [7.417, 8.064, 19.705], [3.223, 1.194, 23.348], [3.098, 10.169, 15.862], [10.916, 8.184, 23.402], [3.542, 6.456, 19.224], [5.659, 8.19, 23.406], [4.29, 9.845, 14.157], [9.387, 2.104, 17.355], [8.477, 1.19, 23.366], [5.646, 8.451, 17.344], [4.514, 2.939, 22.977], [9.88, 1.258, 19.695], [3.262, 6.436, 21.386], [5.076, 3.282, 13.897], [1.85, 4.688, 21.87], [3.268, 9.951, 21.388], [6.529, 1.405, 16.021], [5.994, 9.943, 21.596], [3.305, 2.952, 19.263], [10.13, 4.525, 16.193], [3.22, 4.691, 23.344], [9.771, 2.935, 22.987], [0.734, 6.437, 21.587], [9.937, 8.128, 19.683], [8.474, 8.19, 23.361], [7.104, 4.69, 21.886], [10.916, 4.687, 23.405], [7.942, 6.328, 14.766], [3.267, 2.938, 21.386], [4.848, 6.471, 17.512], [3.22, 8.192, 23.338], [9.983, 9.865, 17.827], [8.534, 9.843, 19.309], [1.241, 10.179, 15.214], [9.768, 6.436, 22.986], [7.034, 9.88, 17.944], [8.473, 4.689, 23.36], [8.523, 9.948, 21.405], [0.931, 4.752, 17.645], [0.42, 1.187, 23.408], [2.114, 8.203, 19.723], [7.109, 1.191, 21.89], [4.586, 8.326, 19.192], [5.993, 2.94, 21.597], [7.104, 8.191, 21.887], [1.636, 2.864, 17.87], [4.861, 1.334, 13.513], [8.86, 5.784, 16.317], [3.758, 8.343, 16.261], [4.59, 10.303, 17.402], [7.9, 3.594, 14.507], [3.499, 1.563, 15.051], [8.348, 2.085, 15.631], [9.554, 1.01, 14.493], [6.026, 1.256, 18.013], [0.55, 10.162, 12.671], [4.174, 3.294, 15.79], [9.194, 7.241, 13.517], [3.439, 6.455, 15.807], [9.974, 6.822, 17.485], [4.622, 4.63, 19.206], [4.788, 6.057, 14.45], [7.0, 3.08, 18.085], [9.584, 8.861, 14.462], [6.143, 4.8, 18.078], [4.644, 1.207, 19.596], [6.5, 10.718, 13.447], [5.962, 8.228, 12.841], [7.519, 6.067, 17.583]]}, "run_times": ["melt and quench of 2 cells with the learned potential PET-MAD, 64 runs (167 atoms): 2,105 to 6,058 s each on 4 vCPUs (AMD EPYC, Intel Xeon).", "r²SCAN relaxation, 128 runs (167 atoms): 113 to 1,350 s each on 16 vCPUs (AMD EPYC, Intel Xeon).", "HSE06 single point, 4 runs (167 atoms): 551 to 1,048 s each on 16 vCPUs (Intel Xeon)."]}